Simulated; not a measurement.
{"formula": "SrMoN3", "space_group": "P1", "property": "point defect", "of": {"defect": "S on N's site", "site": ["N", "1a", 0.5531, 0.8701, 0.6455]}, "method": {"name": "HSE06 supercell at one k-point, with the atoms held where r²SCAN left them after a search in PBEsol, and corrected for its size", "program": "VASP 6.6.1, with our DFT code for the band gap and the permittivities, and pydefect 0.10.1 for the correction"}, "notes": ["Only the nearest neighbours are listed, so longer bonds may be left out."], "caution": "Some of these results are doubtful; see the notes after them.", "structure": {"cell": {"a": 3.665, "b": 6.319, "c": 6.616, "alpha": 109.94, "beta": 96.42, "gamma": 90.7}, "sites": [["Sr", "1a", 0, 0, 0], ["Sr", "1a", 0.0637, 0.5366, 0.4672], ["Mo", "1a", 0.4763, 0.5125, 0.984], ["Mo", "1a", 0.5392, 0.037, 0.4802], ["N", "1a", 0.0642, 0.1056, 0.4229], ["N", "1a", 0.5127, 0.337, 0.1422], ["N", "1a", 0.5221, 0.8096, 0.1673], ["N", "1a", 0.5531, 0.8701, 0.6455], ["N", "1a", 0.6517, 0.3822, 0.6819], ["N", "1a", 0.9462, 0.4907, 0.8427]], "relaxed_in": "r²SCAN", "starting_structure": "a calculated one from the Alexandria database"}, "values": {"host_band_gap_eV": 1.42, "stable_charges": [1, 0], "further_charges_may_be_stable": true, "transition_levels": [{"charges": "+1/0", "above_valence_band_eV": null, "below_conduction_band_eV": null}]}, "ground_state": {"method": "r²SCAN", "program": "our DFT code", "energy_above_hull_meV_per_atom": 54, "magnetic_order": "none"}, "notes_on_the_results": {"notes": ["Charges from +1 to −1 were calculated, in a supercell of 60 atoms whose images lie 9.7 Å apart. There, at one mean-value k-point, away from Γ, VASP relaxed eleven defect structures with PBEsol, and then, with r²SCAN, the best at each charge that the defect held. A relaxation stops, often at its first step in the second functional, once it is predicted to gain under 4 meV more in the first or 8 meV in the second, and that gain is counted. One that runs out of steps may have up to 50 meV left. The size correction (after Kumagai and Oba) uses a static permittivity of 13 to 22 by axis. Of three sites it is on the one that is lowest at a charge of +1, by 0.36 and 0.83 eV in PBEsol. Its other charges were started only there, and on another site its levels may differ. Of the six sites that N has, only three were calculated.", "VASP then ran HSE06 on three of the defect's structures and on the perfect cell, with the atoms held. Those are the states that were stable in r²SCAN or might become so, and the hybrid hasn't tested any other charge. The valence-band top is the perfect cell's highest level, moved by r²SCAN's step from its k-point to the true top, and the gap of 1.4 eV is HSE06's by our DFT code.", "A carrier that is widely spread in r²SCAN isn't shown to be localised in the hybrid. In so small a cell its exchange with itself and the size correction then make its level too deep, so that isn't settled.", "A charge of −1 isn't counted, since its last carriers may belong to the host, and stay near the defect only in so small a cell. But it may be a real state of the defect.", "As the Fermi level rises through the gap, the defect's charge seems to go from +1 to 0, then −1. (+1/0) isn't settled, and came out 1.28 eV above the valence-band top and 0.14 eV below the conduction-band bottom. (0/−1) isn't settled, and came out 1.34 eV above the valence-band top and 0.08 eV below the conduction-band bottom.", "Counting from the valence-band top, the study from r²SCAN's energies, in the same gap, has (+1/0) shallow, about 0.046 eV from the conduction-band bottom by a hydrogen-like model.", "At a charge of +1, it has 1 Mo at 2.27 Å and 2 Sr at 2.71 to 2.75 Å, where N had 1 Mo at 1.76 Å and 2 Sr at 2.58 to 2.61 Å. At a charge of 0, with one unpaired electron and 50% of the atoms' spin on three Mo, it has 1 Mo at 2.28 Å and 2 Sr at 2.71 to 2.76 Å, where N had 1 Mo at 1.76 Å and 2 Sr at 2.58 to 2.61 Å. At a charge of −1, it has 1 Mo at 2.29 Å and 2 Sr at 2.70 to 2.78 Å, where N had 1 Mo at 1.76 Å and 2 Sr at 2.58 to 2.61 Å.", "At a charge of −1, HSE06 leaves a force of 0.8 eV/Å, net of any in the perfect cell, on an atom, so that state might gain up to some tenths of an eV by relaxing.", "At a charge of −1 the extra electrons spread widely from each of the search's usual starting structures that settled in PBEsol, whose conduction band lies too low. So three distorted starting structures were relaxed again at a k-point where that band lies 0.16 eV higher. None gave a settled structure with those electrons localised in the gap. A DX centre isn't ruled out.", "The remaining notes are on the crystal's structure and ground state.", "Learned potentials relaxed some other structures of this formula and put them higher, and DFT didn't calculate them, so one may still be lower.", "At its size, the gap in r²SCAN is typically 20 to 40% too narrow, by our tests, and can be under half the real one."], "on_the_method": {"known_error": "Twenty donors' levels were 0.13 eV from measured ones on average, but the eight deeper than 0.1 eV were 0.3 off and the worst 1.2."}}, "run_times": {"this_property": ["Our DFT code, r²SCAN single point (10 atoms, 60 k-points): 8 s on 4 vCPUs (AMD EPYC).", "Our DFT code, HSE06 single point with band energies (10 atoms, 128 k-points, bands at 4 k-points): 2.5 min on 16 vCPUs (AMD EPYC).", "Our DFT code, r²SCAN single point with band energies (10 atoms, 128 k-points, bands at 4 k-points): 14 s on 4 vCPUs (AMD EPYC).", "Our DFT code, r²SCAN DFPT Γ-point phonons, permittivity and Born charges with their ground state (10 atoms, 180 k-points, further k-points of its own for the field's response): 71 s on 16 vCPUs (AMD EPYC).", "pydefect, finite-size charge corrections, 13 runs: 2 to 4 s each on 4 vCPUs, summing to 30 s.", "Its runs, timed or not, include those on the perfect crystal, and the semilocal search for the defect's structures."]}}